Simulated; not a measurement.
{"formula": "BaCr2Nb2O11", "space_group": "C2", "property": "Bader charges", "method": {"name": "r²SCAN+U (U = 1 eV on Cr), with Bader's analysis of the density", "program": "our DFT code", "known_error": "In our tests on over 100 crystals, our DFT code's and VASP's mean charges of an element differed by 0.01 e in the median, and by about 0.3 e at most, in perchlorates, where our DFT code's match a calculation with all the electrons."}, "notes": ["Sites are numbered by element in the order of the structure's list, and are given only where an element's atoms differ by 0.05 e or more.", "A Bader charge is not an oxidation state: in a salt it's usually smaller, and in an alloy it also counts how the atoms share the space.", "Our own script averages the atoms' charges, and gives any maximum of the density on a bond between two like atoms of a non-metal or metalloid to those atoms.", "The remaining notes are on the crystal's structure and ground state.", "r²SCAN+U can choose the wrong magnetic order, or give one to a crystal that really has none.", "With a U, an order of the d orbitals can distort a crystal far more than it really does."], "values": {"mean_charges_e": {"Ba": 1.69, "Cr": 2.13, "Nb": 2.91, "O": -1.07}, "charges_of_unlike_sites_e": {"O1": -1.12, "O2": -1.07, "O3": -1.11, "O4": -0.94, "O5": -1.11, "O6": -1.1}, "mean_basin_volumes_Å3": {"Ba": 24.4, "Cr": 7.8, "Nb": 9.2, "O": 16.5}}, "structure": {"cell": {"a": 9.492, "b": 5.502, "c": 9.954, "beta": 108.29}, "sites": [["Ba", "2a", 0, 0, 0], ["Cr", "4c", 0.105, 0.5207, 0.8062], ["Nb", "4c", 0.1288, 0.015, 0.3947], ["O", "2b", 0, 0.0994, 0.5], ["O", "4c", 0.003, 0.2719, 0.2351], ["O", "4c", 0.0082, 0.7819, 0.7314], ["O", "4c", 0.1642, 0.5748, 0.9755], ["O", "4c", 0.2386, 0.7896, 0.5204], ["O", "4c", 0.242, 0.9886, 0.2499]], "relaxed_in": "r²SCAN+U (U = 1 eV on Cr)", "starting_structure": "a calculated one from the Open Quantum Materials Database"}, "ground_state": {"method": "r²SCAN+U", "program": "our DFT code", "energy_above_hull_meV_per_atom": 96, "magnetic_order": "antiferromagnetic"}, "notes_on_the_results": {"notes": ["The basins leave out 3% of the cell, where the density is under 0.001 electrons per bohr³.", "The remaining notes are on the crystal's structure and ground state.", "The crystal's relaxation began in space group R-3m with 16 atoms in the primitive cell, and didn't keep that symmetry.", "In our tests on oxides of tetravalent or pentavalent Cr, so narrow a gap in r²SCAN with a U was typically a quarter of HSE06's. So it may be several times too narrow, though the only one that we could set against measurement was too wide."]}, "run_times": {"this_property": ["Our DFT code, r²SCAN+U single point with Bader charges (32 atoms, 96 k-points, spin-polarised): 2.1 min on 16 vCPUs (AMD EPYC)."]}}